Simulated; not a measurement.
{"formula": "BaNb2O6", "space_group": "Pmma", "property": "large polarons", "method": {"name": "r²SCAN, by Fröhlich's model and Feynman's solution of it, from the band masses, the Born charges and the vibrations at Γ", "program": "dft", "known_error": "In our tests on six simple semiconductors and halides, the electrons' coupling lay within 20% of the value that follows from measurements in five (listed by Devreese, arXiv:cond-mat/0004497) and was half of it in CuCl (whose measured phonon we took from memory), and holes, edges of d or f bands and compounds of Pb, Bi or Po weren't tested."}, "notes": ["The remaining notes are on the crystal's structure and ground state.", "A real form can lie above another if it is made at high pressure or temperature. DFT can also misrank two forms, as r²SCAN puts rutile above anatase, and hcp Co above bcc.", "The gap in r²SCAN is typically 20 to 30% too narrow, by our tests."], "caution": "Some of these results are doubtful; see the notes after them.", "values": {"electron_frohlich_coupling": null, "electron_polaron_binding_meV": null, "electron_polaron_mass_m_e": null, "hole_frohlich_coupling": null, "hole_polaron_binding_meV": null, "hole_polaron_mass_m_e": null, "mean_longitudinal_polar_phonon_meV": null}, "structure": {"cell": {"a": 10.506, "b": 3.924, "c": 6.161}, "sites": [["Ba", "2e", 0.25, 0, 0.1828], ["Nb", "4j", 0.0775, 0.5, 0.7147], ["O", "2b", 0, 0.5, 0], ["O", "2f", 0.25, 0.5, 0.844], ["O", "4i", 0.0849, 0, 0.7205], ["O", "4j", 0.1076, 0.5, 0.3968]], "relaxed_in": "r²SCAN", "starting_structure": "a calculated one from the Materials Project"}, "ground_state": {"method": "r²SCAN", "program": "dft", "energy_above_hull_meV_per_atom": 36, "magnetic_order": "none"}, "notes_on_the_results": {"notes": ["A vibration at Γ is imaginary, at 207i cm⁻¹, so the crystal would distort. That vibration's kinetic energy is 64% O and 36% Nb. The model can't be solved with that vibration. ε∞, which doesn't depend on the vibrations, is 5.25.", "The remaining notes are on the crystal's structure and ground state.", "The crystal lies 36 meV per atom above another structure of this formula, a measured one (COD 1534920) in space group P2_1/c."]}, "run_times": {"this_property": ["r²SCAN DFPT Γ-point phonons, permittivity and Born charges with their ground state (18 atoms, 60 k-points, 240-point k-mesh for the field's response in a reduced basis): 5.7 min on 16 vCPUs (AMD EPYC).", "r²SCAN single point with band energies, 2 runs (18 atoms, 40 k-points): 5 s (bands at 56 k-points) and 12 s (bands at 99 k-points) on 16 vCPUs.", "r²SCAN single point with band energies, 4 runs (18 atoms, 40 k-points): from 6 s to 10 s (both of those: bands at 11 k-points) on 4 vCPUs (AMD EPYC), summing to 31 s.", "Together these used 98 vCPU-minutes."]}}